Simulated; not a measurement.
{"material": "amorphous Ti₀.₇Hf₀.₃O₂ on 4H-SiC", "family": "amorphous insulators on GaN and silicon carbide", "design": {"channel": "4H-SiC", "host": "Ti", "guest": "Hf", "share": 0.3, "nitrogen": 0}, "what": "one periodic stack of amorphous Ti₀.₇Hf₀.₃O₂ and 4H-SiC(0001), with two interfaces", "formula": "Hf10Ti23C120H24O78Si120", "method": "Quenched from the melt with the learned potential PET-MAD, and partly relaxed in r²SCAN with the channel's inner planes held. The barriers use this stack's line-up, HSE06 edges for the channel, and dielectric-dependent PBE0 edges for the vibrating glass. The channel is two mirrored halves, whose backs are capped with hydrogen and face each other across a gap.", "check_against_measurements": {"summary": "Barriers for holes were compared with 18 photoemission values from three groups, mostly of simple oxides on GaN. A change of insulator within one group's values was 0.63 eV off, against 1.03 eV for predicting no change, but among the metal oxides alone it was hardly better than predicting no change. Barriers for electrons failed the same check (1.6 eV off, no better than no change), and oxynitrides, the interface's own dipole and the other properties are unchecked.", "properties": {"barrier for holes": {"bar": "missed, with an error in a change of 0.63 eV, where 0.5 was allowed and predicting no change gives 1.03", "least_change_taken_as_resolved": "0.65 eV"}}, "failed": {"barrier for electrons": "an error in a change of 1.63 eV, against a bar of 0.50 and 1.60 for predicting no change"}}, "known_limit": "Against 12 measured cases on GaN and SiC, ten of this method's conduction edges were within about 0.8 eV, as often high as low. MgO's was about 3 eV too low, and that of an oxide of Al and Ti 1.5 eV too high. So a change in the barrier for electrons between insulators was no better than predicting none.", "caveats": ["By our own rule, a cell is partly crystallised if its cations' strongest Bragg peak is over half a perfect crystal's. Glassy ones have 0.15 to 0.4 of it, and some lie between.", "The hybrid's gaps of these glasses can miss those of real films by about 2 eV either way. Silica's is 9.9 eV against a measured 8.9 (Afanas'ev and Stesmans, 2000), and MgO's barriers on GaN are 2.3 eV for holes and 0.1 for electrons, against a measured 1.2 and 2.8 (Supardan and colleagues, 2019)."], "quench_ps": 13.8, "partly_crystallised": false, "strongest_bragg_peak_of_the_cations": 0.361, "barriers_ev": {"electrons": -0.329, "holes": 2.11}, "r2scan_gap_at_one_k_point_ev": 1.344, "largest_force_left_ev_angstrom": 0.352, "structure_from_learned_potential": {"lattice_angstrom": [[9.228, 5.328, 0.0], [-9.228, 5.328, 0.0], [0.0, 0.0, 44.242]], "sites_fractional": [["Si", 0.9983, 0.4972, 0.6222], ["Si", 0.1604, 0.8315, 0.6201], ["Si", 0.9968, 0.9988, 0.6193], ["Si", 0.1627, 0.3333, 0.6217], ["Si", 0.3314, 0.6667, 0.6196], ["Si", 0.3328, 0.1694, 0.6206], ["Si", 0.502, 0.5018, 0.6193], ["Si", 0.6637, 0.8319, 0.6186], ["Si", 0.4983, 0.9989, 0.6195], ["Si", 0.6654, 0.331, 0.6197], ["Si", 0.8322, 0.6683, 0.6194], ["Si", 0.8315, 0.1671, 0.6191], ["C", 0.1632, 0.6655, 0.6062], ["C", 0.3307, 0.9999, 0.6066], ["C", 0.1651, 0.1671, 0.6064], ["C", 0.3317, 0.4986, 0.6063], ["C", 0.4983, 0.8332, 0.6047], ["C", 0.4995, 0.3335, 0.6056], ["C", 0.6666, 0.6677, 0.6044], ["C", 0.8312, 0.0, 0.6052], ["C", 0.6646, 0.165, 0.6048], ["C", 0.8328, 0.5003, 0.6066], ["C", 0.9975, 0.8336, 0.6046], ["C", 0.9981, 0.3329, 0.6054], ["Si", 0.1655, 0.6661, 0.5633], ["Si", 0.3327, 1.0, 0.5632], ["Si", 0.1664, 0.167, 0.5632], ["Si", 0.3327, 0.4994, 0.5632], ["Si", 0.4997, 0.8334, 0.5625], ["Si", 0.4999, 0.3333, 0.5628], ["Si", 0.6667, 0.6668, 0.5623], ["Si", 0.833, 0.0001, 0.5626], ["Si", 0.6664, 0.1663, 0.5625], ["Si", 0.8336, 0.5001, 0.5633], ["Si", 0.9995, 0.8333, 0.5624], ["Si", 0.9998, 0.3335, 0.563], ["C", 0.1667, 0.5, 0.5484], ["C", 0.3333, 0.8333, 0.5484], ["C", 0.1667, 1.0, 0.5484], ["C", 0.3333, 0.3333, 0.5484], ["C", 0.5, 0.6667, 0.5484], ["C", 0.5, 0.1667, 0.5484], ["C", 0.6667, 0.5, 0.5484], ["C", 0.8333, 0.8333, 0.5484], ["C", 0.6667, 1.0, 0.5484], ["C", 0.8333, 0.3333, 0.5484], ["C", 0.0, 0.6667, 0.5484], ["C", 0.0, 0.1667, 0.5484], ["Si", 0.1667, 0.5, 0.5056], ["Si", 0.3333, 0.8333, 0.5056], ["Si", 0.1667, 1.0, 0.5056], ["Si", 0.3333, 0.3333, 0.5056], ["Si", 0.5, 0.6667, 0.5056], ["Si", 0.5, 0.1667, 0.5056], ["Si", 0.6667, 0.5, 0.5056], ["Si", 0.8333, 0.8333, 0.5056], ["Si", 0.6667, 1.0, 0.5056], ["Si", 0.8333, 0.3333, 0.5056], ["Si", 0.0, 0.6667, 0.5056], ["Si", 0.0, 0.1667, 0.5056], ["C", 0.1667, 0.6667, 0.4913], ["C", 0.3333, 0.0, 0.4913], ["C", 0.1667, 0.1667, 0.4913], ["C", 0.3333, 0.5, 0.4913], ["C", 0.5, 0.8333, 0.4913], ["C", 0.5, 0.3333, 0.4913], ["C", 0.6667, 0.6667, 0.4913], ["C", 0.8333, 0.0, 0.4913], ["C", 0.6667, 0.1667, 0.4913], ["C", 0.8333, 0.5, 0.4913], ["C", 0.0, 0.8333, 0.4913], ["C", 0.0, 0.3333, 0.4913], ["Si", 0.1667, 0.6667, 0.4487], ["Si", 0.3333, 0.0, 0.4487], ["Si", 0.1667, 0.1667, 0.4487], ["Si", 0.3333, 0.5, 0.4487], ["Si", 0.5, 0.8333, 0.4487], ["Si", 0.5, 0.3333, 0.4487], ["Si", 0.6667, 0.6667, 0.4487], ["Si", 0.8333, 0.0, 0.4487], ["Si", 0.6667, 0.1667, 0.4487], ["Si", 0.8333, 0.5, 0.4487], ["Si", 0.0, 0.8333, 0.4487], ["Si", 0.0, 0.3333, 0.4487], ["C", 1.0, 0.5, 0.4346], ["C", 0.1667, 0.8333, 0.4346], ["C", 0.0, 0.0, 0.4346], ["C", 0.1667, 0.3333, 0.4346], ["C", 0.3333, 0.6667, 0.4346], ["C", 0.3333, 0.1667, 0.4346], ["C", 0.5, 0.5, 0.4346], ["C", 0.6667, 0.8333, 0.4346], ["C", 0.5, 1.0, 0.4346], ["C", 0.6667, 0.3333, 0.4346], ["C", 0.8333, 0.6667, 0.4346], ["C", 0.8333, 0.1667, 0.4346], ["Si", 1.0, 0.5, 0.3918], ["Si", 0.1667, 0.8333, 0.3918], ["Si", 0.0, 0.0, 0.3918], ["Si", 0.1667, 0.3333, 0.3918], ["Si", 0.3333, 0.6667, 0.3918], ["Si", 0.3333, 0.1667, 0.3918], ["Si", 0.5, 0.5, 0.3918], ["Si", 0.6667, 0.8333, 0.3918], ["Si", 0.5, 1.0, 0.3918], ["Si", 0.6667, 0.3333, 0.3918], ["Si", 0.8333, 0.6667, 0.3918], ["Si", 0.8333, 0.1667, 0.3918], ["C", 0.1667, 0.6667, 0.3775], ["C", 0.3333, 0.0, 0.3775], ["C", 0.1667, 0.1667, 0.3775], ["C", 0.3333, 0.5, 0.3775], ["C", 0.5, 0.8333, 0.3775], ["C", 0.5, 0.3333, 0.3775], ["C", 0.6667, 0.6667, 0.3775], ["C", 0.8333, 0.0, 0.3775], ["C", 0.6667, 0.1667, 0.3775], ["C", 0.8333, 0.5, 0.3775], ["C", 0.0, 0.8333, 0.3775], ["C", 0.0, 0.3333, 0.3775], ["H", 0.1667, 0.6667, 0.3533], ["H", 0.3333, 0.0, 0.3533], ["H", 0.1667, 0.1667, 0.3533], ["H", 0.3333, 0.5, 0.3533], ["H", 0.5, 0.8333, 0.3533], ["H", 0.5, 0.3333, 0.3533], ["H", 0.6667, 0.6667, 0.3533], ["H", 0.8333, 0.0, 0.3533], ["H", 0.6667, 0.1667, 0.3533], ["H", 0.8333, 0.5, 0.3533], ["H", 0.0, 0.8333, 0.3533], ["H", 0.0, 0.3333, 0.3533], ["Si", 0.9991, 0.5029, 0.0014], ["Si", 0.163, 0.8343, 0.0023], ["Si", 0.9929, 0.9985, 0.9993], ["Si", 0.1636, 0.3328, 0.0002], ["Si", 0.3329, 0.6697, 0.9994], ["Si", 0.3303, 0.1706, 0.0015], ["Si", 0.5007, 0.503, 0.9984], ["Si", 0.6627, 0.836, 0.0004], ["Si", 0.4963, 0.0007, 0.9998], ["Si", 0.6701, 0.34, 0.9978], ["Si", 0.8313, 0.6672, 0.0003], ["Si", 0.8342, 0.1731, 1.0], ["C", 0.1665, 0.6686, 0.0144], ["C", 0.3321, 0.0029, 0.0148], ["C", 0.1612, 0.165, 0.0145], ["C", 0.3327, 0.5014, 0.0129], ["C", 0.4978, 0.8359, 0.0144], ["C", 0.5015, 0.3365, 0.0131], ["C", 0.6648, 0.6698, 0.014], ["C", 0.8304, 0.0032, 0.0137], ["C", 0.6646, 0.1696, 0.0126], ["C", 0.8322, 0.5017, 0.0148], ["C", 0.9963, 0.8349, 0.0143], ["C", 0.9997, 0.3361, 0.0149], ["Si", 0.1668, 0.6667, 0.0571], ["Si", 0.3335, 0.0007, 0.0572], ["Si", 0.1653, 0.166, 0.057], ["Si", 0.3335, 0.5003, 0.0563], ["Si", 0.4997, 0.8337, 0.0569], ["Si", 0.501, 0.3343, 0.0564], ["Si", 0.6661, 0.667, 0.0567], ["Si", 0.833, 0.0007, 0.0567], ["Si", 0.6663, 0.1675, 0.0563], ["Si", 0.8326, 0.4999, 0.057], ["Si", 0.9991, 0.8338, 0.057], ["Si", 0.9999, 0.3336, 0.0572], ["C", 0.1667, 0.5, 0.071], ["C", 0.3333, 0.8333, 0.071], ["C", 0.1667, 1.0, 0.071], ["C", 0.3333, 0.3333, 0.071], ["C", 0.5, 0.6667, 0.071], ["C", 0.5, 0.1667, 0.071], ["C", 0.6667, 0.5, 0.071], ["C", 0.8333, 0.8333, 0.071], ["C", 0.6667, 1.0, 0.071], ["C", 0.8333, 0.3333, 0.071], ["C", 0.0, 0.6667, 0.071], ["C", 0.0, 0.1667, 0.071], ["Si", 0.1667, 0.5, 0.1138], ["Si", 0.3333, 0.8333, 0.1138], ["Si", 0.1667, 1.0, 0.1138], ["Si", 0.3333, 0.3333, 0.1138], ["Si", 0.5, 0.6667, 0.1138], ["Si", 0.5, 0.1667, 0.1138], ["Si", 0.6667, 0.5, 0.1138], ["Si", 0.8333, 0.8333, 0.1138], ["Si", 0.6667, 1.0, 0.1138], ["Si", 0.8333, 0.3333, 0.1138], ["Si", 0.0, 0.6667, 0.1138], ["Si", 0.0, 0.1667, 0.1138], ["C", 0.1667, 0.6667, 0.1281], ["C", 0.3333, 0.0, 0.1281], ["C", 0.1667, 0.1667, 0.1281], ["C", 0.3333, 0.5, 0.1281], ["C", 0.5, 0.8333, 0.1281], ["C", 0.5, 0.3333, 0.1281], ["C", 0.6667, 0.6667, 0.1281], ["C", 0.8333, 0.0, 0.1281], ["C", 0.6667, 0.1667, 0.1281], ["C", 0.8333, 0.5, 0.1281], ["C", 0.0, 0.8333, 0.1281], ["C", 0.0, 0.3333, 0.1281], ["Si", 0.1667, 0.6667, 0.1707], ["Si", 0.3333, 0.0, 0.1707], ["Si", 0.1667, 0.1667, 0.1707], ["Si", 0.3333, 0.5, 0.1707], ["Si", 0.5, 0.8333, 0.1707], ["Si", 0.5, 0.3333, 0.1707], ["Si", 0.6667, 0.6667, 0.1707], ["Si", 0.8333, 0.0, 0.1707], ["Si", 0.6667, 0.1667, 0.1707], ["Si", 0.8333, 0.5, 0.1707], ["Si", 0.0, 0.8333, 0.1707], ["Si", 0.0, 0.3333, 0.1707], ["C", 1.0, 0.5, 0.1848], ["C", 0.1667, 0.8333, 0.1848], ["C", 0.0, 0.0, 0.1848], ["C", 0.1667, 0.3333, 0.1848], ["C", 0.3333, 0.6667, 0.1848], ["C", 0.3333, 0.1667, 0.1848], ["C", 0.5, 0.5, 0.1848], ["C", 0.6667, 0.8333, 0.1848], ["C", 0.5, 1.0, 0.1848], ["C", 0.6667, 0.3333, 0.1848], ["C", 0.8333, 0.6667, 0.1848], ["C", 0.8333, 0.1667, 0.1848], ["Si", 1.0, 0.5, 0.2276], ["Si", 0.1667, 0.8333, 0.2276], ["Si", 0.0, 0.0, 0.2276], ["Si", 0.1667, 0.3333, 0.2276], ["Si", 0.3333, 0.6667, 0.2276], ["Si", 0.3333, 0.1667, 0.2276], ["Si", 0.5, 0.5, 0.2276], ["Si", 0.6667, 0.8333, 0.2276], ["Si", 0.5, 1.0, 0.2276], ["Si", 0.6667, 0.3333, 0.2276], ["Si", 0.8333, 0.6667, 0.2276], ["Si", 0.8333, 0.1667, 0.2276], ["C", 0.1667, 0.6667, 0.2419], ["C", 0.3333, 0.0, 0.2419], ["C", 0.1667, 0.1667, 0.2419], ["C", 0.3333, 0.5, 0.2419], ["C", 0.5, 0.8333, 0.2419], ["C", 0.5, 0.3333, 0.2419], ["C", 0.6667, 0.6667, 0.2419], ["C", 0.8333, 0.0, 0.2419], ["C", 0.6667, 0.1667, 0.2419], ["C", 0.8333, 0.5, 0.2419], ["C", 0.0, 0.8333, 0.2419], ["C", 0.0, 0.3333, 0.2419], ["H", 0.1667, 0.6667, 0.2661], ["H", 0.3333, 0.0, 0.2661], ["H", 0.1667, 0.1667, 0.2661], ["H", 0.3333, 0.5, 0.2661], ["H", 0.5, 0.8333, 0.2661], ["H", 0.5, 0.3333, 0.2661], ["H", 0.6667, 0.6667, 0.2661], ["H", 0.8333, 0.0, 0.2661], ["H", 0.6667, 0.1667, 0.2661], ["H", 0.8333, 0.5, 0.2661], ["H", 0.0, 0.8333, 0.2661], ["H", 0.0, 0.3333, 0.2661], ["O", 0.3234, 0.3071, 0.8261], ["O", 0.4252, 0.8872, 0.8082], ["Hf", 0.8239, 0.2561, 0.8216], ["Ti", 0.8048, 0.6029, 0.7441], ["O", 0.3195, 0.8208, 0.7137], ["Ti", 0.239, 0.7508, 0.83], ["O", 0.1519, 0.3135, 0.9639], ["O", 0.7378, 0.7305, 0.9149], ["O", 0.2517, 0.3204, 0.9026], ["O", 0.0258, 0.7946, 0.8818], ["O", 0.5195, 0.6763, 0.7044], ["Ti", 0.5295, 0.8749, 0.7749], ["O", 0.9137, 0.771, 0.7743], ["O", 0.8272, 0.1633, 0.6568], ["O", 0.831, 0.8388, 0.7011], ["O", 0.8433, 0.196, 0.9627], ["O", 0.1501, 0.3333, 0.6582], ["O", 0.5298, 0.5195, 0.6558], ["O", 0.6449, 0.9229, 0.9068], ["Ti", 0.6149, 0.2315, 0.7489], ["O", 0.1569, 0.3755, 0.8511], ["O", 0.5179, 0.5047, 0.9618], ["O", 0.9487, 0.9387, 0.8211], ["O", 0.1013, 0.7841, 0.8177], ["O", 0.5448, 0.6573, 0.8181], ["Hf", 0.0203, 0.3503, 0.6896], ["O", 0.3316, 0.9053, 0.9123], ["Ti", 0.1619, 0.4875, 0.8828], ["Ti", 0.3721, 0.512, 0.8245], ["Ti", 0.7654, 0.0934, 0.886], ["O", 0.9713, 0.992, 0.9616], ["O", 0.1095, 0.6109, 0.8611], ["O", 0.8311, 0.6829, 0.6567], ["Hf", 0.1614, 0.4931, 0.7694], ["O", 0.1685, 0.001, 0.7045], ["O", 0.2603, 0.5984, 0.8131], ["O", 0.1831, 0.0976, 0.8627], ["Ti", 0.3388, 0.182, 0.6984], ["Ti", 0.0813, 0.9141, 0.7918], ["O", 0.3282, 0.639, 0.8991], ["O", 0.4812, 0.2743, 0.7634], ["O", 0.7, 0.9072, 0.7889], ["Ti", 0.1981, 0.9459, 0.8812], ["O", 0.3542, 0.3364, 0.7177], ["Hf", 0.4351, 0.8008, 0.9264], ["Hf", 0.6752, 0.53, 0.9333], ["O", 0.7267, 0.2205, 0.9083], ["O", 0.5365, 0.3573, 0.9032], ["Ti", 0.0148, 0.8561, 0.6837], ["O", 0.6528, 0.6129, 0.7675], ["Ti", 0.382, 0.3231, 0.8739], ["Ti", 0.8757, 0.3505, 0.9391], ["O", 0.6613, 0.9964, 0.7002], ["O", 0.3386, 0.6801, 0.6559], ["Ti", 0.793, 0.8965, 0.9319], ["Ti", 0.6655, 0.6584, 0.6806], ["Hf", 0.0802, 0.1553, 0.8331], ["O", 0.9794, 0.7106, 0.7167], ["Ti", 0.4714, 0.0762, 0.8267], ["O", 0.2026, 0.9411, 0.7606], ["Hf", 0.476, 0.5371, 0.7395], ["O", 0.3425, 0.6846, 0.9628], ["O", 0.6573, 0.8462, 0.9629], ["O", 0.3277, 0.4294, 0.7781], ["O", 0.65, 0.1174, 0.8573], ["O", 0.8255, 0.6607, 0.9639], ["O", 0.5038, 0.9969, 0.6568], ["O", 0.8909, 0.1424, 0.8493], ["O", 0.9913, 0.337, 0.7937], ["O", 0.5688, 0.0438, 0.7545], ["O", 0.9648, 0.1483, 0.7055], ["Hf", 0.1218, 0.1754, 0.9314], ["O", 0.9205, 0.0747, 0.9094], ["O", 0.3172, 0.1639, 0.9643], ["O", 0.9919, 0.4956, 0.9644], ["O", 0.3299, 0.0855, 0.8079], ["O", 0.6599, 0.8262, 0.6561], ["O", 0.6363, 0.1934, 0.8017], ["O", 0.4755, 0.9916, 0.9623], ["O", 0.9981, 0.4818, 0.6586], ["O", 0.4459, 0.5018, 0.8637], ["O", 0.1393, 0.4469, 0.7261], ["O", 0.3394, 0.1847, 0.6576], ["O", 0.4261, 0.6915, 0.7583], ["O", 0.197, 0.039, 0.9179], ["Ti", 0.8314, 0.0035, 0.6858], ["Ti", 0.3253, 0.2416, 0.7867], ["O", 0.982, 0.9877, 0.6565], ["O", 0.127, 0.6561, 0.7635], ["O", 0.1335, 0.8312, 0.6566], ["O", 0.1657, 0.8428, 0.9652], ["O", 0.7741, 0.4328, 0.7562], ["Ti", 0.662, 0.3093, 0.8792], ["Hf", 0.4646, 0.822, 0.6864], ["Hf", 0.7533, 0.7585, 0.8045], ["O", 0.1269, 0.127, 0.7877], ["O", 0.6647, 0.3103, 0.6561], ["O", 0.8032, 0.2879, 0.709], ["O", 0.4929, 0.2298, 0.8559], ["O", 0.6604, 0.5446, 0.7139], ["Ti", 0.6652, 0.1794, 0.6834], ["O", 0.8072, 0.5062, 0.8985], ["O", 0.696, 0.3622, 0.9601], ["O", 0.8023, 0.649, 0.8391], ["Ti", 0.3053, 0.9952, 0.9461], ["Ti", 0.9123, 0.614, 0.8628], ["Ti", 0.1655, 0.7926, 0.7351], ["O", 0.014, 0.3844, 0.9096], ["O", 0.326, 0.9199, 0.8554], ["O", 0.5148, 0.183, 0.7096], ["O", 0.8198, 0.4015, 0.849]]}, "structure_after_r2scan": {"lattice_angstrom": [[9.228, 5.328, 0.0], [-9.228, 5.328, 0.0], [0.0, 0.0, 44.242]], "sites_fractional": [["Si", 0.9979, 0.4954, 0.6221], ["Si", 0.1614, 0.8312, 0.62], ["Si", 0.9971, 0.9972, 0.6193], ["Si", 0.163, 0.3323, 0.6219], ["Si", 0.3316, 0.665, 0.6192], ["Si", 0.3335, 0.1687, 0.6199], ["Si", 0.503, 0.5002, 0.6189], ["Si", 0.6643, 0.8296, 0.6183], ["Si", 0.4982, 0.9965, 0.6189], ["Si", 0.6653, 0.329, 0.6186], ["Si", 0.8333, 0.6667, 0.619], ["Si", 0.8322, 0.1656, 0.6187], ["C", 0.1634, 0.6645, 0.6065], ["C", 0.3313, 0.999, 0.6065], ["C", 0.165, 0.1662, 0.6066], ["C", 0.3322, 0.4972, 0.6065], ["C", 0.4986, 0.8312, 0.6047], ["C", 0.5, 0.3323, 0.6051], ["C", 0.6674, 0.6662, 0.6042], ["C", 0.8315, 0.9985, 0.6053], ["C", 0.665, 0.163, 0.6045], ["C", 0.8331, 0.4986, 0.6065], ["C", 0.9983, 0.8327, 0.6046], ["C", 0.9987, 0.3319, 0.6056], ["Si", 0.1654, 0.6659, 0.5633], ["Si", 0.3327, 0.9997, 0.563], ["Si", 0.1663, 0.1668, 0.5632], ["Si", 0.3327, 0.499, 0.5632], ["Si", 0.4998, 0.833, 0.5623], ["Si", 0.5, 0.3331, 0.5625], ["Si", 0.6669, 0.6667, 0.5621], ["Si", 0.8331, 0.9998, 0.5625], ["Si", 0.6665, 0.1658, 0.5622], ["Si", 0.8337, 0.4998, 0.5631], ["Si", 0.9997, 0.8332, 0.5624], ["Si", 0.0, 0.3334, 0.563], ["C", 0.1667, 0.5, 0.5484], ["C", 0.3333, 0.8333, 0.5484], ["C", 0.1667, 1.0, 0.5484], ["C", 0.3333, 0.3333, 0.5484], ["C", 0.5, 0.6667, 0.5484], ["C", 0.5, 0.1667, 0.5484], ["C", 0.6667, 0.5, 0.5484], ["C", 0.8333, 0.8333, 0.5484], ["C", 0.6667, 1.0, 0.5484], ["C", 0.8333, 0.3333, 0.5484], ["C", 0.0, 0.6667, 0.5484], ["C", 0.0, 0.1667, 0.5484], ["Si", 0.1667, 0.5, 0.5056], ["Si", 0.3333, 0.8333, 0.5056], ["Si", 0.1667, 1.0, 0.5056], ["Si", 0.3333, 0.3333, 0.5056], ["Si", 0.5, 0.6667, 0.5056], ["Si", 0.5, 0.1667, 0.5056], ["Si", 0.6667, 0.5, 0.5056], ["Si", 0.8333, 0.8333, 0.5056], ["Si", 0.6667, 1.0, 0.5056], ["Si", 0.8333, 0.3333, 0.5056], ["Si", 0.0, 0.6667, 0.5056], ["Si", 0.0, 0.1667, 0.5056], ["C", 0.1667, 0.6667, 0.4913], ["C", 0.3333, 0.0, 0.4913], ["C", 0.1667, 0.1667, 0.4913], ["C", 0.3333, 0.5, 0.4913], ["C", 0.5, 0.8333, 0.4913], ["C", 0.5, 0.3333, 0.4913], ["C", 0.6667, 0.6667, 0.4913], ["C", 0.8333, 0.0, 0.4913], ["C", 0.6667, 0.1667, 0.4913], ["C", 0.8333, 0.5, 0.4913], ["C", 0.0, 0.8333, 0.4913], ["C", 0.0, 0.3333, 0.4913], ["Si", 0.1667, 0.6667, 0.4487], ["Si", 0.3333, 0.0, 0.4487], ["Si", 0.1667, 0.1667, 0.4487], ["Si", 0.3333, 0.5, 0.4487], ["Si", 0.5, 0.8333, 0.4487], ["Si", 0.5, 0.3333, 0.4487], ["Si", 0.6667, 0.6667, 0.4487], ["Si", 0.8333, 0.0, 0.4487], ["Si", 0.6667, 0.1667, 0.4487], ["Si", 0.8333, 0.5, 0.4487], ["Si", 0.0, 0.8333, 0.4487], ["Si", 0.0, 0.3333, 0.4487], ["C", 1.0, 0.5, 0.4346], ["C", 0.1667, 0.8333, 0.4346], ["C", 0.0, 0.0, 0.4346], ["C", 0.1667, 0.3333, 0.4346], ["C", 0.3333, 0.6667, 0.4346], ["C", 0.3333, 0.1667, 0.4346], ["C", 0.5, 0.5, 0.4346], ["C", 0.6667, 0.8333, 0.4346], ["C", 0.5, 1.0, 0.4346], ["C", 0.6667, 0.3333, 0.4346], ["C", 0.8333, 0.6667, 0.4346], ["C", 0.8333, 0.1667, 0.4346], ["Si", 1.0, 0.5, 0.3918], ["Si", 0.1667, 0.8333, 0.3918], ["Si", 0.0, 0.0, 0.3918], ["Si", 0.1667, 0.3333, 0.3918], ["Si", 0.3333, 0.6667, 0.3918], ["Si", 0.3333, 0.1667, 0.3918], ["Si", 0.5, 0.5, 0.3918], ["Si", 0.6667, 0.8333, 0.3918], ["Si", 0.5, 1.0, 0.3918], ["Si", 0.6667, 0.3333, 0.3918], ["Si", 0.8333, 0.6667, 0.3918], ["Si", 0.8333, 0.1667, 0.3918], ["C", 0.1667, 0.6667, 0.3775], ["C", 0.3333, 0.0, 0.3775], ["C", 0.1667, 0.1667, 0.3775], ["C", 0.3333, 0.5, 0.3775], ["C", 0.5, 0.8333, 0.3775], ["C", 0.5, 0.3333, 0.3775], ["C", 0.6667, 0.6667, 0.3775], ["C", 0.8333, 0.0, 0.3775], ["C", 0.6667, 0.1667, 0.3775], ["C", 0.8333, 0.5, 0.3775], ["C", 0.0, 0.8333, 0.3775], ["C", 0.0, 0.3333, 0.3775], ["H", 0.1667, 0.6667, 0.3533], ["H", 0.3333, 0.0, 0.3533], ["H", 0.1667, 0.1667, 0.3533], ["H", 0.3333, 0.5, 0.3533], ["H", 0.5, 0.8333, 0.3533], ["H", 0.5, 0.3333, 0.3533], ["H", 0.6667, 0.6667, 0.3533], ["H", 0.8333, 0.0, 0.3533], ["H", 0.6667, 0.1667, 0.3533], ["H", 0.8333, 0.5, 0.3533], ["H", 0.0, 0.8333, 0.3533], ["H", 0.0, 0.3333, 0.3533], ["Si", 0.0014, 0.5013, 1.0], ["Si", 0.1638, 0.8323, 0.0018], ["Si", 0.0004, 0.0001, 0.0012], ["Si", 0.1673, 0.3318, 0.0004], ["Si", 0.3347, 0.6669, 0.9987], ["Si", 0.3328, 0.1689, 0.0013], ["Si", 0.5039, 0.5011, 0.9983], ["Si", 0.6674, 0.8344, 0.0001], ["Si", 0.4973, 0.9984, 0.9987], ["Si", 0.6711, 0.3372, 0.9988], ["Si", 0.8342, 0.6704, 0.0004], ["Si", 0.8373, 0.1727, 0.9992], ["C", 0.1681, 0.6668, 0.0138], ["C", 0.3331, 0.0006, 0.0145], ["C", 0.1662, 0.166, 0.0151], ["C", 0.3357, 0.5006, 0.0127], ["C", 0.5004, 0.8344, 0.0134], ["C", 0.5026, 0.3346, 0.0134], ["C", 0.6669, 0.6679, 0.0143], ["C", 0.8343, 0.0032, 0.0136], ["C", 0.6663, 0.1669, 0.0124], ["C", 0.8354, 0.5033, 0.0139], ["C", 0.9993, 0.834, 0.0149], ["C", 0.0024, 0.336, 0.0145], ["Si", 0.1669, 0.6662, 0.0568], ["Si", 0.3338, 0.0003, 0.0571], ["Si", 0.1662, 0.1662, 0.0573], ["Si", 0.3341, 0.5003, 0.0561], ["Si", 0.5001, 0.8336, 0.0565], ["Si", 0.5006, 0.3337, 0.0565], ["Si", 0.6661, 0.6665, 0.0568], ["Si", 0.8331, 0.0007, 0.0567], ["Si", 0.6663, 0.1665, 0.0561], ["Si", 0.8335, 0.5004, 0.0566], ["Si", 0.9996, 0.8331, 0.0574], ["Si", 0.0003, 0.3338, 0.0569], ["C", 0.1667, 0.5, 0.071], ["C", 0.3333, 0.8333, 0.071], ["C", 0.1667, 1.0, 0.071], ["C", 0.3333, 0.3333, 0.071], ["C", 0.5, 0.6667, 0.071], ["C", 0.5, 0.1667, 0.071], ["C", 0.6667, 0.5, 0.071], ["C", 0.8333, 0.8333, 0.071], ["C", 0.6667, 1.0, 0.071], ["C", 0.8333, 0.3333, 0.071], ["C", 0.0, 0.6667, 0.071], ["C", 0.0, 0.1667, 0.071], ["Si", 0.1667, 0.5, 0.1138], ["Si", 0.3333, 0.8333, 0.1138], ["Si", 0.1667, 1.0, 0.1138], ["Si", 0.3333, 0.3333, 0.1138], ["Si", 0.5, 0.6667, 0.1138], ["Si", 0.5, 0.1667, 0.1138], ["Si", 0.6667, 0.5, 0.1138], ["Si", 0.8333, 0.8333, 0.1138], ["Si", 0.6667, 1.0, 0.1138], ["Si", 0.8333, 0.3333, 0.1138], ["Si", 0.0, 0.6667, 0.1138], ["Si", 0.0, 0.1667, 0.1138], ["C", 0.1667, 0.6667, 0.1281], ["C", 0.3333, 0.0, 0.1281], ["C", 0.1667, 0.1667, 0.1281], ["C", 0.3333, 0.5, 0.1281], ["C", 0.5, 0.8333, 0.1281], ["C", 0.5, 0.3333, 0.1281], ["C", 0.6667, 0.6667, 0.1281], ["C", 0.8333, 0.0, 0.1281], ["C", 0.6667, 0.1667, 0.1281], ["C", 0.8333, 0.5, 0.1281], ["C", 0.0, 0.8333, 0.1281], ["C", 0.0, 0.3333, 0.1281], ["Si", 0.1667, 0.6667, 0.1707], ["Si", 0.3333, 0.0, 0.1707], ["Si", 0.1667, 0.1667, 0.1707], ["Si", 0.3333, 0.5, 0.1707], ["Si", 0.5, 0.8333, 0.1707], ["Si", 0.5, 0.3333, 0.1707], ["Si", 0.6667, 0.6667, 0.1707], ["Si", 0.8333, 0.0, 0.1707], ["Si", 0.6667, 0.1667, 0.1707], ["Si", 0.8333, 0.5, 0.1707], ["Si", 0.0, 0.8333, 0.1707], ["Si", 0.0, 0.3333, 0.1707], ["C", 1.0, 0.5, 0.1848], ["C", 0.1667, 0.8333, 0.1848], ["C", 0.0, 0.0, 0.1848], ["C", 0.1667, 0.3333, 0.1848], ["C", 0.3333, 0.6667, 0.1848], ["C", 0.3333, 0.1667, 0.1848], ["C", 0.5, 0.5, 0.1848], ["C", 0.6667, 0.8333, 0.1848], ["C", 0.5, 1.0, 0.1848], ["C", 0.6667, 0.3333, 0.1848], ["C", 0.8333, 0.6667, 0.1848], ["C", 0.8333, 0.1667, 0.1848], ["Si", 1.0, 0.5, 0.2276], ["Si", 0.1667, 0.8333, 0.2276], ["Si", 0.0, 0.0, 0.2276], ["Si", 0.1667, 0.3333, 0.2276], ["Si", 0.3333, 0.6667, 0.2276], ["Si", 0.3333, 0.1667, 0.2276], ["Si", 0.5, 0.5, 0.2276], ["Si", 0.6667, 0.8333, 0.2276], ["Si", 0.5, 1.0, 0.2276], ["Si", 0.6667, 0.3333, 0.2276], ["Si", 0.8333, 0.6667, 0.2276], ["Si", 0.8333, 0.1667, 0.2276], ["C", 0.1667, 0.6667, 0.2419], ["C", 0.3333, 0.0, 0.2419], ["C", 0.1667, 0.1667, 0.2419], ["C", 0.3333, 0.5, 0.2419], ["C", 0.5, 0.8333, 0.2419], ["C", 0.5, 0.3333, 0.2419], ["C", 0.6667, 0.6667, 0.2419], ["C", 0.8333, 0.0, 0.2419], ["C", 0.6667, 0.1667, 0.2419], ["C", 0.8333, 0.5, 0.2419], ["C", 0.0, 0.8333, 0.2419], ["C", 0.0, 0.3333, 0.2419], ["H", 0.1667, 0.6667, 0.2661], ["H", 0.3333, 0.0, 0.2661], ["H", 0.1667, 0.1667, 0.2661], ["H", 0.3333, 0.5, 0.2661], ["H", 0.5, 0.8333, 0.2661], ["H", 0.5, 0.3333, 0.2661], ["H", 0.6667, 0.6667, 0.2661], ["H", 0.8333, 0.0, 0.2661], ["H", 0.6667, 0.1667, 0.2661], ["H", 0.8333, 0.5, 0.2661], ["H", 0.0, 0.8333, 0.2661], ["H", 0.0, 0.3333, 0.2661], ["O", 0.4171, 0.346, 0.8267], ["O", 0.4299, 0.8736, 0.8056], ["Hf", 0.8274, 0.2344, 0.8276], ["Ti", 0.8173, 0.6051, 0.7432], ["O", 0.3204, 0.7988, 0.7145], ["Ti", 0.2247, 0.732, 0.8213], ["O", 0.1619, 0.309, 0.9641], ["O", 0.743, 0.6975, 0.9113], ["O", 0.2659, 0.2994, 0.9041], ["O", 0.0359, 0.785, 0.8821], ["O", 0.5234, 0.6674, 0.7038], ["Ti", 0.5551, 0.8877, 0.7736], ["O", 0.9237, 0.7793, 0.7701], ["O", 0.8264, 0.1612, 0.6567], ["O", 0.8373, 0.8353, 0.7016], ["O", 0.8523, 0.1971, 0.9623], ["O", 0.1482, 0.3333, 0.6587], ["O", 0.5339, 0.5151, 0.6554], ["O", 0.6072, 0.8798, 0.9034], ["Ti", 0.6413, 0.2412, 0.7422], ["O", 0.1617, 0.3486, 0.8509], ["O", 0.5259, 0.5008, 0.9616], ["O", 0.9546, 0.9361, 0.818], ["O", 0.1255, 0.8233, 0.8121], ["O", 0.5716, 0.6688, 0.8231], ["Hf", 0.0191, 0.3499, 0.6899], ["O", 0.3284, 0.9074, 0.9103], ["Ti", 0.2143, 0.4325, 0.8879], ["Ti", 0.4012, 0.5201, 0.8265], ["Ti", 0.7534, 0.0445, 0.8892], ["O", 0.9941, 0.9915, 0.9634], ["O", 0.0737, 0.5997, 0.8464], ["O", 0.8344, 0.6801, 0.6564], ["Hf", 0.1585, 0.4593, 0.7737], ["O", 0.1651, 0.0175, 0.7033], ["O", 0.2718, 0.5797, 0.8142], ["O", 0.2006, 0.1037, 0.859], ["Ti", 0.3414, 0.1865, 0.6975], ["Ti", 0.0959, 0.929, 0.7856], ["O", 0.2968, 0.624, 0.8976], ["O", 0.5097, 0.2921, 0.7611], ["O", 0.7184, 0.9065, 0.7879], ["Ti", 0.2053, 0.9396, 0.8793], ["O", 0.3621, 0.3434, 0.7164], ["Hf", 0.4134, 0.7856, 0.9241], ["Hf", 0.6786, 0.5073, 0.9345], ["O", 0.7376, 0.1894, 0.9103], ["O", 0.5537, 0.3643, 0.8998], ["Ti", 0.0246, 0.8585, 0.6847], ["O", 0.6639, 0.6042, 0.7686], ["Ti", 0.3948, 0.305, 0.8719], ["Ti", 0.8994, 0.3507, 0.9354], ["O", 0.6628, 0.9895, 0.6993], ["O", 0.34, 0.6764, 0.6557], ["Ti", 0.8159, 0.8434, 0.937], ["Ti", 0.6702, 0.6524, 0.68], ["Hf", 0.0726, 0.1408, 0.8314], ["O", 0.9999, 0.7078, 0.7176], ["Ti", 0.4793, 0.0469, 0.8291], ["O", 0.2145, 0.926, 0.7557], ["Hf", 0.4897, 0.536, 0.7402], ["O", 0.3428, 0.6752, 0.9619], ["O", 0.6764, 0.8366, 0.9625], ["O", 0.3393, 0.4279, 0.7778], ["O", 0.6502, 0.0935, 0.8603], ["O", 0.8312, 0.6843, 0.9629], ["O", 0.5053, 0.9918, 0.6564], ["O", 0.8881, 0.1118, 0.853], ["O", 0.9983, 0.2956, 0.799], ["O", 0.5978, 0.0634, 0.7527], ["O", 0.9643, 0.1492, 0.7056], ["Hf", 0.1052, 0.1622, 0.9325], ["O", 0.8999, 0.0206, 0.9122], ["O", 0.3187, 0.1593, 0.9639], ["O", 0.9978, 0.4935, 0.9627], ["O", 0.372, 0.0958, 0.8063], ["O", 0.6618, 0.8212, 0.656], ["O", 0.6486, 0.1579, 0.8059], ["O", 0.4683, 0.9848, 0.9612], ["O", 0.9947, 0.4782, 0.6588], ["O", 0.4193, 0.4921, 0.869], ["O", 0.1233, 0.4468, 0.7293], ["O", 0.3432, 0.1865, 0.6568], ["O", 0.4631, 0.7071, 0.7578], ["O", 0.1899, 0.0317, 0.9161], ["Ti", 0.8354, 0.9991, 0.6858], ["Ti", 0.3731, 0.2525, 0.7891], ["O", 0.9804, 0.9843, 0.6565], ["O", 0.1514, 0.6462, 0.774], ["O", 0.1391, 0.8344, 0.6568], ["O", 0.1599, 0.836, 0.9645], ["O", 0.8009, 0.4413, 0.7552], ["Ti", 0.6651, 0.2764, 0.883], ["Hf", 0.4694, 0.8116, 0.6861], ["Hf", 0.769, 0.7542, 0.8036], ["O", 0.1661, 0.14, 0.7893], ["O", 0.6629, 0.3045, 0.6552], ["O", 0.7897, 0.2791, 0.7094], ["O", 0.4803, 0.1825, 0.8624], ["O", 0.6706, 0.542, 0.7137], ["Ti", 0.6583, 0.1679, 0.6804], ["O", 0.8264, 0.462, 0.907], ["O", 0.6923, 0.3573, 0.9616], ["O", 0.8253, 0.6425, 0.8363], ["Ti", 0.2975, 0.9905, 0.9453], ["Ti", 0.919, 0.5999, 0.8629], ["Ti", 0.1724, 0.7567, 0.7389], ["O", 0.0409, 0.3353, 0.9126], ["O", 0.3141, 0.8867, 0.8526], ["O", 0.5128, 0.1746, 0.7071], ["O", 0.8004, 0.3769, 0.8527]]}, "definitions": "The barrier for holes is the channel's valence edge less the insulator's, and that for electrons is the insulator's conduction edge less the channel's. By our own rule, the glass's valence edge passes over one filled level for every 20 anions, which in oxides usually puts it 0.2 to 0.7 eV under the highest, and with nitrogen can put it further. Its conduction edge passes over up to as many empty levels that are spread over fewer than ten atoms.", "run_times": ["r²SCAN and HSE06 on the channel's crystal (8 atoms): 8 s on 16 vCPUs (Intel Xeon).", "melt, quench and vibrations of the glass with PET-MAD, 6 runs (102 atoms): 1,561 to 2,541 s each on 4 vCPUs (AMD EPYC).", "r²SCAN relaxation of the glass in the DFT code, 6 runs (102 atoms): 176 to 588 s each on 16 vCPUs (AMD EPYC).", "levels of the glass in the DFT code, once with HSE06 and twice with dielectric-dependent PBE0, 6 runs (102 atoms): 340 to 670 s each on 16 vCPUs (AMD EPYC).", "melt and quench of the insulator on the channel with PET-MAD, 10 runs (279 atoms): 821 to 2,908 s each on 16 vCPUs (AMD EPYC, Intel Xeon).", "r²SCAN relaxation of the stack in the DFT code, 10 runs (375 atoms): 236 to 998 s each on 16 vCPUs (AMD EPYC, Intel Xeon)."]}